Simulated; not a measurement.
{"formula": "CdPdRh2O6", "space_group": "Cmmm", "property": "orbital make-up of the electronic states", "method": {"name": "r²SCAN, with Löwdin's projections of the states", "program": "our DFT code", "known_error": "In our tests on 61 crystals, our DFT code and VASP agreed within 0.05 eV on a centre and 1 point on a share nine times in ten, but another choice of orbitals often changes a share by 10 to 60% of itself, and typically moves a centre by 0.1 eV, or by 0.3 for an early metal's d and 0.7 for a metal's p."}, "notes": ["Our DFT code projects the states on free atoms' orbitals, made orthogonal by Löwdin's method, and our own script averages over energy, so counts and shares are approximate.", "A shell's centre is the mean energy of the middle 80% of its filled states, over all its element's atoms, and its marks are the means around their 10% and 90% points. Its count includes its share of the bonds, so a formally empty shell has one too.", "What a shell has below the lowest energy that is counted, as in the 2s bands of N, O and F, is left out, so its count can be short.", "In our tests against measurement (in arXiv:1505.05245 and arXiv:2007.11150), r²SCAN put the d states of Zn and Cd 1.6 to 3.2 eV too high.", "Energies are from the Fermi level, and states are counted down to −12 eV, or −17 for Cd 4d. A shell may have gaps between its marks, so its centre is a mean and needn't be a level. Weight in a distant band can pull a mark far out, and the centre too.", "Densities of states are of both spins, and are converged to about 5%, except beside narrow peaks and in dips. Those at the Fermi level are averaged over about 0.1 eV, so beside a steep edge they take in its tail.", "The rest of the states lies in shells that aren't named, such as most elements' outer s, or in no orbital, as between the atoms. Most metals' empty p shells aren't projected on, so their neighbours' counts and shares take in part of that weight.", "The remaining notes are on the crystal's structure and ground state.", "Without a U, r²SCAN can turn an insulating oxide or halide with moments into a metal.", "r²SCAN can give a metal moments that are too large, or that the real one lacks, and can choose the wrong order."], "caution": "The crystal's structure or ground state is in some doubt; see the notes after the results.", "values": {"filled_shells": {"Cd 4d": {"electrons_per_atom": 9.9, "centre_eV": -7.44, "lower_mark_eV": -7.9, "upper_mark_eV": -5.6}, "Pd 4d": {"electrons_per_atom": 8.4, "centre_eV": -2.58, "lower_mark_eV": -6.1, "upper_mark_eV": -0.7}, "Rh 4d": {"electrons_per_atom": 7.0, "centre_eV": -2.99, "lower_mark_eV": -6.6, "upper_mark_eV": -0.4}, "O 2p": {"electrons_per_atom": 4.9, "centre_eV": -4.02, "lower_mark_eV": -6.8, "upper_mark_eV": -1.0}}, "states_at_the_fermi_level_per_eV_per_atom": 0.44, "mean_states_per_eV_per_atom_in_ranges_from_the_fermi_level": {"−1.5 to 0 eV": 0.9, "−0.3 to 0 eV": 0.63, "0 to 0.3 eV": 0.35, "0 to 1.5 eV": 0.13}, "shares_at_the_fermi_level_percent": {"Rh 4d": 47, "O 2p": 37, "Pd 4d": 11, "the rest": 4}, "states_at_the_fermi_level_per_eV_per_atom_of_its_element": {"Cd 4d": 0.021, "Pd 4d": 0.49, "Rh 4d": 1.04, "O 2p": 0.28}}, "structure": {"cell": {"a": 7.169, "b": 10.239, "c": 3.105}, "sites": [["Cd", "2a", 0, 0, 0], ["Pd", "2b", 0.5, 0, 0], ["Rh", "4f", 0.25, 0.25, 0.5], ["O", "4j", 0, 0.17, 0.5], ["O", "8p", 0.2027, 0.3692, 0]], "relaxed_in": "r²SCAN", "starting_structure": "a calculated one from the Open Quantum Materials Database"}, "ground_state": {"method": "r²SCAN", "program": "our DFT code", "energy_above_hull_meV_per_atom": 0, "magnetic_order": "ferromagnetic"}, "notes_on_the_results": {"notes": ["Within 1.5 eV of the Fermi level the density of states, per eV and atom and averaged over about 0.1 eV, is highest (1.23) at −0.60 eV. It stays above half of that from −1.93 to −0.18 eV, which reaches beyond those 1.5 eV. Unaveraged, it is under 0.002, as in a gap or a very light band, from about +1.13 to +1.48 eV.", "The remaining notes are on the crystal's structure and ground state.", "The ground state leaves out spin–orbit coupling, which is strong on Rh, and can change or remove the moments, and with them the order and any gap."]}, "run_times": {"this_property": ["Our DFT code, r²SCAN single point with density of states (10 atoms, 396 k-points, 2,541-point k-mesh for the density of states, spin-polarised): 67 s on 16 vCPUs (Intel Xeon)."]}}